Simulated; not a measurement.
{"formula": "Y2Si2O7", "space_group": "P2_1/c", "property": "point defect", "of": {"defect": "N on O's site", "site": ["O", "2a", 0, 0, 0]}, "method": {"name": "r²SCAN supercell at one k-point, searched from several starting structures in PBEsol, relaxed in VASP, given its energies by single points in our DFT code, corrected for its size, and set against HSE06's band edges", "program": "VASP 6.6.1 for the supercells' structures, with our DFT code for their energies, our DFT code for the band edges and the permittivity, and pydefect 0.10.1 for the correction", "known_error": "Twenty-four acceptors' levels were 0.26 eV from measured ones on average, and mostly too deep; formation energies were 0.5 eV off for Schottky and Frenkel pairs, nearly all in halides, and a like calculation of neutral oxygen vacancies was 0.8 eV off. All those tests but the oxygen vacancies' had VASP's energies for the supercells, and not our DFT code's. The cells weren't relaxed again in our DFT code, which would usually change the energies only slightly. A capture's relaxation and emission peak are more sensitive to that."}, "notes": ["Each charge's spin was chosen in PBEsol, at a k-point that splits degenerate levels, so a higher one may be the true one. Only the nearest neighbours are listed, so longer bonds may be left out. HSE06 often makes so wide a gap too narrow, by a few tenths of an eV or, in the widest, by over 2 eV, so levels may lie further from one edge or both than is given, and one just inside the true gap may be missed. The edges' error also passes into the formation energies of charged states, and of those with a shallow or localised carrier.", "The remaining notes are on the crystal's structure and ground state.", "The gap in r²SCAN is typically 20 to 30% too narrow, by our tests."], "caution": "Some of these results are doubtful; see the notes after them.", "structure": {"cell": {"a": 4.701, "b": 10.852, "c": 5.595, "beta": 96.09}, "sites": [["Y", "4e", 0.388, 0.1507, 0.5927], ["Si", "4e", 0.1405, 0.6118, 0.3566], ["O", "2a", 0, 0, 0], ["O", "4e", 0.1178, 0.2019, 0.2512], ["O", "4e", 0.2946, 0.5513, 0.135], ["O", "4e", 0.3771, 0.6823, 0.5399]], "relaxed_in": "r²SCAN", "starting_structure": "a calculated one from the Materials Project"}, "values": {"host_band_gap_eV": 6.73, "stable_charges": [1, 0, -1], "transition_levels": [{"charges": "+1/0", "above_valence_band_eV": 1.36, "below_conduction_band_eV": 5.36}, {"charges": "0/-1", "above_valence_band_eV": 2.79, "below_conduction_band_eV": 3.94}], "formation_energy_with_fermi_level_at_valence_band_top_eV": {"+1": null, "0": 2.33, "-1": 5.12}, "formation_energy_with_fermi_level_in_mid_gap_eV": 1.76, "growth_for_these_energies": {"favours_the_defect": "most", "chemical_potentials_from_elements_at_0_K_eV": {"N": -1.03, "O": -3.84}, "in_equilibrium_with": ["N₂ gas at 1000 K and 1 bar", "solid Y₂SiO₅ from the Materials Project", "solid Si₂ON₂ from the Materials Project"]}, "unpaired_electrons": {"+1": null, "0": 1, "-1": 0}, "capture_of_a_carrier": {"charge_before": 0, "captures": "electron", "zero_phonon_line_eV": 3.94, "relaxation_energy_eV": 1.29, "mean_phonon_energy_meV": 85, "huang_rhys_factor": 15.2, "classical_barrier_to_nonradiative_capture_eV": 1.36, "emission_peak_if_radiative_eV": 2.65, "emission_width_at_300_K_eV": 0.81}}, "ground_state": {"method": "r²SCAN", "program": "our DFT code", "energy_above_hull_meV_per_atom": 0, "magnetic_order": "none"}, "notes_on_the_results": {"notes": ["Charges from +1 to −1 were calculated, in a supercell of 88 atoms whose images lie 10.4 Å apart. There, at one mean-value k-point, away from Γ, VASP relaxed nine defect structures with PBEsol, and then, with r²SCAN, the best at each charge that the defect held. A relaxation stops, often at its first step in the second functional, once it is predicted to gain under 4 meV more in the first or 8 meV in the second, and that gain is counted. One that runs out of steps may have up to 50 meV left. The size correction (after Kumagai and Oba) uses a static permittivity of 8.5 to 10.3 by axis. Of three sites it is on the one that is lowest at a charge of −1, by 0.25 and 0.44 eV in PBEsol. Its other charges were started only there, and on another site its levels may differ. Of the four sites that O has, only three were calculated.", "Aligned by the mean electrostatic potential, HSE06's valence-band top lies 0.81 eV below r²SCAN's, and its conduction-band bottom 0.30 eV above r²SCAN's, whose gap is 5.61 eV with the supercell's settings. Unless it is said below, a deep level stays put while those edges move, so its depth changes by that edge's shift.", "The formation energies and levels are from single points in our DFT code with r²SCAN, at the same k-point, on the structures that VASP relaxed: the perfect cell's and the defect's at charges of +1, 0 and −1. The elements' energies are our DFT code's too, as the chemical potentials are. The structures, the spins, the orbitals that decide which states count and the relaxation that follows a capture are VASP's. So are r²SCAN's own gap and band edges above.", "At a charge of −1, it has 2 Si at 1.63 Å, where O had 2 Si at 1.63 Å. At a charge of 0, with one unpaired electron and 73% of the atoms' spin on one N, it has 2 Si at 1.70 Å, where O had 2 Si at 1.63 Å. At a charge of +1, with two unpaired electrons and 68% of the atoms' spin on one N, it has 2 Si at 1.78 Å, where O had 2 Si at 1.63 Å.", "At a charge of 0 the defect can capture an electron from the conduction-band bottom, which frees 3.94 eV. The atoms then move, by 2.2 amu^½ Å in mass-weighted distance, and give 1.29 eV to phonons, so the emission peaks at 2.65 eV. Of that relaxation, 0.42 eV is the correction for the cell's size, mostly for the ions' polarisation beyond it. The motion and its forces are only those within the cell. By the forces that set off that motion, the phonons' mean energy is 85 meV, and so the Huang–Rhys factor is 15. That makes the band 0.78 eV wide at half its height in the cold, and 0.81 eV at 300 K. The two states' parabolas cross 1.4 eV up, which is the classical barrier to capture without light. Any error in HSE06's gap passes into these energies. Stiff modes rule the phonons' mean energy, so the Huang–Rhys factor is a lower bound. In our tests in GaN, this method's emission peaks were 0.15 to 0.9 eV too low.", "N₂ and O₂ are taken as no richer than at 1000 K and 1 bar, and all else is at 0 K. With the Fermi level less than 1.60 eV below the conduction-band bottom its energy is below zero, so it would form until it had pushed the Fermi level back.", "Another form of this crystal is 1 meV per atom lower, so this one may be unstable to a distortion that this supercell can't hold.", "With two or more holes, this defect may have a lower structure than the search found, since the atoms around it can then bond or move in more ways than were tried. So the values that this is likeliest to change aren't given, and the others are for the structures that were found."]}, "run_times": {"this_property": ["Our DFT code, r²SCAN single point, 5 runs: from 12 s (22 atoms, 40 k-points) to 60 s (88 atoms, 1 k-point, spin-polarised, charged cell) on 4 vCPUs (Intel Xeon), summing to 3.3 min.", "Our DFT code, HSE06 single point with band energies (22 atoms, 20 k-points, bands at 3 k-points): 71 s on 16 vCPUs (AMD EPYC).", "Our DFT code, r²SCAN single point with band energies (22 atoms, 72 k-points, bands at 4 k-points): 15 s on 4 vCPUs (AMD EPYC).", "Our DFT code, r²SCAN DFPT Γ-point phonons, permittivity and Born charges with their ground state (22 atoms, 40 k-points, further k-points of its own for the field's response): 2.4 min on 4 vCPUs (Intel Xeon 6975P-C).", "pydefect, finite-size charge corrections, 11 runs: 2 to 4 s each on 4 vCPUs (AMD EPYC), summing to 32 s.", "Its runs, timed or not, include those on the perfect crystal, and any on an element, but not those behind its hull of competing phases."]}}